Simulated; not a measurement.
{"formula": "Ba3Sr2Ag", "space_group": "Immm", "property": "magnetic ground state among collinear orders", "method": {"name": "r²SCAN", "program": "dft", "known_error": "On metals with no moment on V to Ni or in an f shell in our tests, it told rightly whether a magnet has a net moment or is an antiferromagnet in 4 of 7, gave moments to 7 of 18 that have no magnetic order, and made weak magnets' moments several times too large. Its competing phases and elements may have used any of our builds. Put on one zero, their energies agreed within 0.13 meV per atom in nine of ten, but about one magnetic run in fifty ended in another state."}, "notes": ["The moments are spins alone, and a site's is that within a sphere whose radius is about 0.4 of its atom's shortest bond.", "A label such as Ba2 counts that element's sites, in the structure's order."], "caution": "Some of these results are doubtful; see the notes after them.", "values": {"magnetic_order": "antiferromagnetic", "kind_of_order_is_decided_in_this_method": true, "net_moment_μB_per_formula_unit": 0.0, "site_moments_μB": {"Ba2": [0.01, -0.01], "Sr": [0.02, -0.02]}, "list_of_orders": [{"order": "the ground state's order (spins opposed in half of the Sr–Sr pairs at 4.51 Å and none of the Ba2–Ba2 pairs at 4.56 Å)", "energy_meV_per_magnetic_atom": -18.4}, {"order": "spins opposed in none of the Ba2–Ba2 pairs at 4.56 Å and half of the Ba1–Ba2 pairs at 4.67 Å", "energy_meV_per_magnetic_atom": -18.2}, {"order": "parallel spins", "energy_meV_per_magnetic_atom": 0}]}, "structure": {"cell": {"a": 4.539, "b": 6.58, "c": 22.783}, "sites": [["Ba", "2a", 0, 0, 0], ["Ba", "4i", 0, 0, 0.3926], ["Sr", "4i", 0, 0, 0.2027], ["Ag", "2d", 0.5, 0, 0.5]], "relaxed_in": "r²SCAN", "starting_structure": "a calculated one from the Alexandria database"}, "ground_state": {"method": "r²SCAN", "program": "dft", "energy_above_hull_meV_per_atom": null}, "notes_on_the_results": {"notes": ["By their coarse meshes of k-points, the list's energies can be several meV off.", "Spins are parallel out to 4.33 Å, and opposed in 1/3 of the Sr–Sr pairs at 4.54 Å and in half of the Ba2–Sr pairs at 4.55 Å. Each spin is spread over several atoms or lies between them. The spin density's absolute value adds up to 2.51 μB per formula unit, and the moments within atomic spheres, without their signs, to 0.06. The state that counts as parallel spins has a net moment of 0.39 μB per formula unit, though part of that state's own spin density is opposed, so that its absolute value adds up to 1.48. DFT often gives a metal weak moments that the real one lacks, so this one's may not be real.", "This is the lowest state found from 13 collinear starts. The list's distances and energies, per magnetic atom, are from rougher runs with fewer k-points, on the structure relaxed from parallel spins. With the two compared states relaxed and with the full k-points, this state lies 19.8 meV per magnetic atom below parallel spins. Most of the moment lies outside the spheres of the atoms that count as magnetic, so these energies aren't couplings between those atoms' spins. The list leaves out the starts that lost their opposed spins, or that were compared only on other k-points, and some higher states. The atoms that count as magnetic here are 2/3 of the Ba and all of the Sr.", "In its magnetic order, a distortion strains the crystal by up to 0.2%, which is averaged out in the structure that is given.", "Another opposed order of its spins, which wasn't relaxed, may lie as low, and would have somewhat different moments and bands."]}}